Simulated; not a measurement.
{"formula": "NaVO2F2", "space_group": "P2_1", "property": "point defect", "of": {"defect": "interstitial H"}, "method": {"name": "r²SCAN supercell at one k-point, searched from several starting structures in PBEsol, relaxed in VASP, given its energies by single points in our DFT code, corrected for its size, and set against HSE06's band edges", "program": "VASP 6.6.1 for the supercells' structures, with our DFT code for their energies, our DFT code for the band edges and the permittivity, and pydefect 0.10.1 for the correction", "known_error": "This sort of defect wasn't checked systematically, but donors' levels deeper than 0.1 eV were 0.4 eV from measured ones on average, and anion vacancies' 0.6 eV; formation energies were 0.5 eV off for Schottky and Frenkel pairs, nearly all in halides, and a like calculation of neutral oxygen vacancies was 0.8 eV off. All those tests but the oxygen vacancies' had VASP's energies for the supercells, and not our DFT code's. The cells weren't relaxed again in our DFT code, which would usually change the energies only slightly. A capture's relaxation and emission peak are more sensitive to that."}, "notes": ["Charges from +1 to −1 were calculated, in a supercell of 72 atoms whose images lie 9.5 Å apart. There, at one mean-value k-point, away from Γ, VASP relaxed twelve defect structures with PBEsol, and then, with r²SCAN, the best at each charge that the defect held. A relaxation stops, often at its first step in the second functional, once it is predicted to gain under 4 meV more in the first or 8 meV in the second, and that gain is counted. One that runs out of steps may have up to 50 meV left. The size correction (after Kumagai and Oba) uses a static permittivity of 6 to 23 by axis.", "Only its likeliest places were calculated, so a lower one may have been missed. Only the nearest neighbours are listed, so longer bonds may be left out. In such a compound of V, HSE06's gap may be too wide as well as too narrow, and the levels' depths err with it. The edges' error also passes into the formation energies of charged states, and of those with a shallow or localised carrier.", "The remaining notes are on the crystal's structure and ground state.", "In a chromate or an alkali metal's vanadate, the gap in r²SCAN can be too wide, as four were by 15 to 23% in our tests."], "values": {"host_band_gap_eV": 3.86, "stable_charges": [1, 0], "further_charges_may_be_stable": true, "transition_levels": [{"charges": "+1/0", "above_valence_band_eV": 2.65, "below_conduction_band_eV": 1.21, "kind": "electron localised at the defect"}], "formation_energy_with_fermi_level_at_valence_band_top_eV": {"+1": -2.63, "0": 0.02}, "formation_energy_with_fermi_level_in_mid_gap_eV": -0.7, "growth_for_these_energies": {"favours_the_defect": "most", "chemical_potentials_from_elements_at_0_K_eV": {"H": -0.79}, "in_equilibrium_with": ["solid H₂O from the Materials Project", "solid V₆O₁₃ from the Materials Project", "solid Na₂VOF₄ from the Materials Project"]}, "unpaired_electrons": {"+1": 0, "0": 1}, "capture_of_a_carrier": {"charge_before": 0, "captures": "hole", "zero_phonon_line_eV": 2.65, "relaxation_energy_eV": 1.07, "mean_phonon_energy_meV": 75, "huang_rhys_factor": 14.3, "classical_barrier_to_nonradiative_capture_eV": 0.59, "emission_peak_if_radiative_eV": 1.59, "emission_width_at_300_K_eV": 0.7}}, "structure": {"cell": {"a": 6.38, "b": 3.532, "c": 7.151, "beta": 109.55}, "sites": [["Na", "2a", 0.1294, 0, 0.2143], ["V", "2a", 0.3638, 0.0394, 0.7854], ["O", "2a", 0.2162, 0.0427, 0.5582], ["O", "2a", 0.4065, 0.5116, 0.8598], ["F", "2a", 0.1237, 0.9988, 0.8873], ["F", "2a", 0.3587, 0.4985, 0.2423]], "relaxed_in": "r²SCAN", "starting_structure": "a measured one from the Crystallography Open Database"}, "ground_state": {"method": "r²SCAN", "program": "our DFT code", "energy_above_hull_meV_per_atom": 0, "magnetic_order": "none"}, "notes_on_the_results": {"notes": ["Aligned by the mean electrostatic potential, HSE06's valence-band top lies 0.72 eV below r²SCAN's, and its conduction-band bottom 0.56 eV above r²SCAN's, whose gap is 2.57 eV with the supercell's settings. Unless it is said below, a deep level stays put while those edges move, so its depth changes by that edge's shift.", "The formation energies and levels are from single points in our DFT code with r²SCAN, at the same k-point, on the structures that VASP relaxed: the perfect cell's and the defect's at a charge of +1, and also as the trapped electron distorts it. The elements' energies are our DFT code's too, as the chemical potentials are. The structures, the spins, the orbitals that decide which states count and the relaxation that follows a capture are VASP's. So are r²SCAN's own gap and band edges above, and the energy by which the perfect crystal traps a carrier, which therefore compares only roughly with the energies here.", "At the level (+1/0) the electron is localised on a single V (one with 2 F and 4 O neighbours). Its energy is taken from the orbital that it fills, in the distorted cell with that orbital empty, since r²SCAN would spread it out, and moves with the conduction-band bottom from r²SCAN to HSE06. It isn't known whether the defect can turn negative, since no starting structure put a second electron into the first one's distortion.", "At a charge of +1, it has 1 O at 0.99 Å. At a charge of 0 the defect has the localised electron. 78% of its orbital is on one V, with 9% on another V nearby. The first V's 4 bonds to O, of 1.60 to 2.48 Å, change by between −0.01 and +0.15 Å, and its 2 bonds to F, of 1.83 to 1.92 Å, lengthen by 0.04 Å. Farther out, two O at 3.86 to 6.34 Å move most, by 0.15 Å.", "From H₂ gas at 1000 K and 1 bar, whatever else that would form, H⁺ costs −2.71 eV with the Fermi level at the valence-band top.", "At a charge of 0 the defect can capture a hole from the valence-band top, which frees 2.65 eV. The atoms then move, by 2.4 amu^½ Å in mass-weighted distance, and give 1.07 eV to phonons, so the emission peaks at 1.59 eV. Of that relaxation, 0.44 eV is the correction for the cell's size, mostly for the ions' polarisation beyond it. The motion and its forces are only those within the cell. By the forces that set off that motion, the phonons' mean energy is 75 meV, and so the Huang–Rhys factor is 14. That makes the band 0.67 eV wide at half its height in the cold, and 0.70 eV at 300 K. The two states' parabolas cross 0.59 eV up, which is the classical barrier to capture without light. Any error in HSE06's gap passes into these energies. Stiff modes rule the phonons' mean energy, so the Huang–Rhys factor is a lower bound. The hole is taken from its band's edge, though by this method it first traps itself in this crystal, by 0.88 eV, which would lower the zero-phonon line by as much. In our tests in GaN, this method's emission peaks were 0.15 to 0.9 eV too low.", "By this method an electron also traps itself in the perfect crystal, by 0.77 eV, so no more than the rest of its depth binds it to the defect.", "F₂, H₂ and O₂ are taken as no richer than at 1000 K and 1 bar, and all else is at 0 K. Steam and hydrogen's other gaseous compounds are counted only as solids at 0 K, so in a crystal that hydrogen reduces easily the true formation energy is higher. With the Fermi level less than 2.63 eV above the valence-band top its energy is below zero, so it would form until it had pushed the Fermi level back."]}, "run_times": {"this_property": ["Our DFT code, r²SCAN single point (12 atoms, 60 k-points): 9 s on 4 vCPUs (AMD EPYC).", "Our DFT code, HSE06 single point with band energies (12 atoms, 60 k-points, bands at 4 k-points): 59 s on 16 vCPUs (AMD EPYC).", "Our DFT code, r²SCAN single point with band energies (12 atoms, 128 k-points, bands at 4 k-points): 13 s on 4 vCPUs (AMD EPYC).", "Our DFT code, r²SCAN DFPT Γ-point phonons, permittivity and Born charges with their ground state (12 atoms, 60 k-points, further k-points of its own for the field's response): 30 s on 16 vCPUs (AMD EPYC).", "pydefect, finite-size charge corrections, 19 runs: 2 to 5 s each on 4 vCPUs (AMD EPYC), summing to 63 s.", "Our DFT code, r²SCAN single point, 3 runs (1 k-point): from 20 s (73 atoms, charged cell) to 24 s (72 atoms) on 4 vCPUs (Intel Xeon), summing to 66 s.", "Our DFT code, r²SCAN single point with band energies (12 atoms, 128 k-points, bands at 16 k-points): 30 s on 4 vCPUs (Intel Xeon).", "Its runs, timed or not, include those on the perfect crystal, and any on an element, but not those behind its hull of competing phases."]}}